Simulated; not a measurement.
{"formula": "Cu2ICl3", "space_group": "Pm", "property": "magnetic ground state among collinear orders", "method": {"name": "r²SCAN+U+rVV10 (U = 3 eV on Cu)", "program": "dft", "known_error": "It can choose the wrong order, or give one to a crystal that really has none, and on three antiferromagnets of divalent Cu in our tests, r²SCAN with a U made the strongest coupling 1.3 to 1.9 times the measured one. Its competing phases and elements may have used any of our builds. Put on one zero, their energies agreed within 0.13 meV per atom in nine of ten, but about one magnetic run in fifty ended in another state."}, "notes": ["The moments are spins alone, and a site's is that within a sphere whose radius is about 0.4 of its atom's shortest bond.", "A label such as Cu1 counts that element's sites, in the structure's order.", "The values with spin–orbit coupling rest on a further run, with no atom moved and the spins started along c. All the others leave it out.", "In our tests on five chlorides and bromides, the gap in r²SCAN with a U was up to 1.5 eV too narrow."], "caution": "Some of these results are doubtful; see the notes after them.", "structure": {"cell": {"a": 7.129, "b": 3.379, "c": 6.968, "beta": 120.73}, "sites": [["Cu", "1a", 0, 0, 0], ["Cu", "1b", 0.4734, 0.5, 0.4725], ["I", "1a", 0.7442, 0, 0.4648], ["Cl", "1a", 0.2625, 0, 0.4849], ["Cl", "1b", 0.2191, 0.5, -0.002], ["Cl", "1b", 0.776, 0.5, -0.0118]], "relaxed_in": "r²SCAN+U+rVV10 (U = 3 eV on Cu)", "starting_structure": "a calculated one from the Open Quantum Materials Database"}, "values": {"magnetic_order": "antiferromagnetic", "kind_of_order_is_decided_in_this_method": true, "net_moment_μB_per_formula_unit": 0.0, "site_moments_μB": {"Cu1": [0.58, -0.58], "Cu2": [0.34, -0.34], "I": [0.17, -0.17, 0.0], "Cl1": [0.09, -0.09, 0.0], "Cl2": [0.16, -0.16, 0.0], "Cl3": [0.16, -0.16, 0.0]}, "with_spin_orbit": {"sizes_of_spin_moments_μB": {"Cu": {"from": 0.32, "to": 0.58}, "I": {"from": 0.01, "to": 0.16}, "Cl": {"from": 0.0, "to": 0.16}}}, "without_it_on_the_same_k_points": {"sizes_of_spin_moments_μB": {"Cu": {"from": 0.33, "to": 0.58}, "I": {"from": 0.0, "to": 0.16}, "Cl": {"from": 0.0, "to": 0.16}}}, "list_of_orders": [{"order": "the ground state's order (spins opposed in half of the Cu1–Cu1 pairs at 3.36 Å, 1/4 of the Cu1–Cu2 pairs at 3.69 Å, 1/4 at 4.04 Å and 3/4 at 6.38 Å)", "energy_meV_per_magnetic_atom": -22}, {"order": "spins opposed in none of the Cu1–Cu1 pairs at 3.36 Å, all of the Cu1–Cu2 pairs at 3.69 Å, none at 4.04 Å and half at 6.38 Å", "energy_meV_per_magnetic_atom": -2.8}, {"order": "spins opposed in none of the Cu1–Cu1 pairs at 3.36 Å, all of the Cu1–Cu2 pairs at 3.69 Å, all at 4.04 Å and none at 6.38 Å", "energy_meV_per_magnetic_atom": -2.7}, {"order": "parallel spins", "energy_meV_per_magnetic_atom": 0}, {"order": "spins opposed in all of the Cu1–Cu1 pairs at 3.36 Å, half of the Cu1–Cu2 pairs at 3.69 Å, half at 4.04 Å and half at 6.38 Å", "energy_meV_per_magnetic_atom": 4.5}]}, "ground_state": {"method": "r²SCAN+U+rVV10", "program": "dft", "energy_above_hull_meV_per_atom": 36}, "notes_on_the_results": {"notes": ["By their coarse meshes of k-points, the list's energies can be several meV off.", "Spins are opposed in half of the Cu1–Cu1 pairs at 3.38 Å and in half of the Cu2–Cu2 pairs at 3.38 Å.", "This is the lowest state found from 16 collinear starts. The list's distances and energies, per Cu, are from rougher runs with fewer k-points, on the structure relaxed from parallel spins. With the two compared states relaxed and with the full k-points, this state lies 24 meV per Cu below parallel spins. The list leaves out further states, from −2.7 up. In the list, the states at −2.8, −2.7, 0 and +4.5 are metals.", "By our own fit to the orders' energies, the couplings compete. So a non-collinear order, which this search leaves out, may be lower.", "In its magnetic order, a distortion shifts atoms by up to 0.03 Å, which is averaged out in the structure that is given. Before that averaging, half of Cu1 has 5 Cl (4 at 2.29 to 2.31 and 1 at 2.95 Å) and half has 5 Cl (4 at 2.29 to 2.31 and 1 at 2.86 Å); half of Cu2 has 4 Cl (2 at 2.28 to 2.31 and 2 at 2.83 to 3.12 Å) and half has 4 Cl (2 at 2.28 to 2.31 and 2 at 2.86 to 3.09 Å).", "The electrons with a U may settle in several states, and this is the lowest that a search found in this cell.", "The ground state's band edges weren't searched for again with spin–orbit coupling, so its gap with that may be too wide."]}}